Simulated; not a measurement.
{"formula": "H2S", "space_group": "I4_1/acd", "property": "spin–orbit splittings at the band edges", "method": {"name": "r²SCAN with spin–orbit coupling", "program": "dft", "known_error": "In our tests on 11 semiconductors with no atom heavier than tellurium, r²SCAN's split-off energies were typically 5% under the measured ones (in Carrier and Wei, arXiv:cond-mat/0403409), while its gaps are usually too narrow, and its spin splittings have had only one test against measurement (Sakano et al., arXiv:1205.3005)."}, "notes": ["The bands, and so the gap, were made self-consistent with spin–orbit coupling, with no atom moved.", "The crystal has an inversion, which with time reversal keeps every level twofold, so no band's spins are split.", "Coordinates of k are in the reciprocal axes of the conventional cell.", "The remaining notes are on the crystal's structure and ground state.", "In a crystal of molecules, the gap in r²SCAN+rVV10 was typically 35 to 45% narrower than by G₀W₀ in our tests."], "caution": "The crystal's structure or ground state is in some doubt; see the notes after the results.", "structure": {"origin_choice": 2, "cell": {"a": 8.049, "c": 11.613}, "sites": [["H", "32g", 0.0192, -0.0091, 0.3344], ["S", "16e", 0.4053, 0, 0.25]], "relaxed_in": "r²SCAN+rVV10", "starting_structure": "a calculated one from the Materials Project"}, "values": {"r²SCAN_gap_without_the_coupling_eV": 3.55, "r²SCAN_gap_with_the_coupling_eV": 3.55, "valence_top_at": "zone-boundary point k = (0, 0, 1)", "conduction_bottom_at": "Γ", "valence_spin_splitting_meV": 0, "valence_spin_splitting_coefficient_α_eV_Å": 0, "conduction_spin_splitting_meV": 0, "conduction_spin_splitting_coefficient_α_eV_Å": 0}, "ground_state": {"method": "r²SCAN+rVV10", "program": "dft", "energy_above_hull_meV_per_atom": 41, "magnetic_order": "none"}, "notes_on_the_results": {"notes": ["Without the coupling, neither edge is a threefold level that lies clear of the other bands, so no split-off energy is given.", "The remaining notes are on the crystal's structure and ground state.", "The crystal's relaxation moved far from the starting structure.", "The crystal lies 41 meV per atom above another structure of this formula, one from the Materials Project in space group Pbcm."]}, "run_times": {"this_property": ["r²SCAN single point, 2 runs (24 atoms): 5 s (3×3×3 k-mesh) and 11 s (5×5×5 k-mesh) on 4 vCPUs (Intel Xeon).", "r²SCAN single point with band energies (24 atoms, 3×3×3 k-mesh, bands at 37 k-points): 3 s on 16 vCPUs (AMD EPYC).", "r²SCAN single point with band energies (24 atoms, 3×3×3 k-mesh, bands at 12 k-points): 9 s on 4 vCPUs (Intel Xeon).", "r²SCAN+SOC single point with band energies (24 atoms, 3×3×3 k-mesh, with a search for the band edges over many further k-points): 12 s on 16 vCPUs (Intel Xeon).", "Together these used 5.7 vCPU-minutes."]}}